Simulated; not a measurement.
{"formula": "CdBeTe2", "space_group": "I-42d", "property": "dielectric response", "method": {"name": "r²SCAN perturbation theory for the field, and r²SCAN+rVV10 finite displacements for the vibrations, at 0 K", "program": "dft", "known_error": "In our tests against measurements, in r²SCAN, electronic permittivities of main-group and closed-shell compounds were typically 4% too high (65 crystals), and static ones under 20 were 4% off (85, mostly measured at room temperature)."}, "notes": ["The indices and the reflectance, at normal incidence, hold well below the gap and above the vibrations, and the polarisability is by Clausius and Mossotti's relation. A single permittivity is a mean over directions, and the single index and the reflectance follow from the mean electronic permittivity. The principal indices are listed lowest first, and the birefringence is their spread.", "Tensors have x along a and y in the plane of a and b, and a Born tensor is that of the atom at its site's listed position, with a row for each direction of the field.", "The listed frequencies are harmonic, at Γ and transverse, with each degenerate set given once. Stability away from Γ wasn't calculated.", "The static permittivity is for a cell that keeps its shape, so it leaves out any part from a piezoelectric strain.", "The values leave out spin–orbit coupling.", "The remaining notes are on the crystal's structure and ground state.", "The gap in r²SCAN+rVV10 is typically 20 to 30% too narrow, by our tests.", "With spin–orbit coupling a gap in r²SCAN+rVV10 is usually too narrow, so it needn't be nearer the real one than the gap without."], "structure": {"cell": {"a": 6.141, "c": 11.774}, "sites": [["Cd", "4a", 0, 0, 0], ["Be", "4b", 0, 0, 0.5], ["Te", "8d", 0.3002, 0.25, 0.125]], "relaxed_in": "r²SCAN+rVV10", "starting_structure": "a calculated one from the Alexandria database"}, "values": {"static_permittivity": 9.91, "electronic_permittivity": 7.36, "ionic_permittivity": 2.55, "refractive_index": 2.71, "principal_refractive_indices": [2.654, 2.742, 2.742], "birefringence": 0.088, "reflectance_below_the_gap": 0.213, "electronic_polarisability_Å3_per_formula_unit": 18.0, "static_permittivity_tensor": [[10.0, 0, 0], [0, 10.0, 0], [0, 0, 9.63]], "electronic_permittivity_tensor": [[7.52, 0, 0], [0, 7.52, 0], [0, 0, 7.04]], "born_charges_e": [{"site": "Cd", "mean": 2.15, "tensor": [[2.25, -0.13, 0], [0.13, 2.25, 0], [0, 0, 1.95]]}, {"site": "Be", "mean": 1.59, "tensor": [[1.54, 0.15, 0], [-0.15, 1.54, 0], [0, 0, 1.7]]}, {"site": "Te", "mean": -1.87, "tensor": [[-1.87, 0, 0], [0, -1.92, 0.25], [0, 0.19, -1.82]]}], "infrared_active_frequencies_cm-1": [48, 74, 94, 149, 152, 154, 398, 417, 434], "permittivity_that_each_adds": [0.05, 0.34, 0.43, 0.69, 0.22, 0.02, 0.06, 0.31, 0.42], "other_optical_frequencies_cm-1": [68, 131, 132, 145, 158, 456], "highest_polar_longitudinal_frequency_cm-1": 453}, "ground_state": {"method": "r²SCAN+rVV10", "program": "dft", "energy_above_hull_meV_per_atom": 18, "magnetic_order": "none"}, "notes_on_the_results": {"notes": ["Of the 2.55 that the ions add to the mean permittivity, 0.69 comes from the vibration at 149 cm⁻¹ (kinetic energy 50% Cd and 49% Te), 0.43 from that at 94 cm⁻¹ (76% Te and 20% Cd) and 0.42 from that at 434 cm⁻¹ (97% Be). The lowest vibration that adds 0.1 or more is at 74 cm⁻¹ (53% Te and 43% Cd), and adds 0.34. The polar vibrations' mean frequency, weighted by what each adds and taken over inverse squares, is 127 cm⁻¹. That leaves out those under 74 cm⁻¹, which together add only 0.05.", "The lowest optical vibration's kinetic energy is 52% Cd and 47% Te, and the highest one's 99% Be."]}, "run_times": {"this_property": ["r²SCAN+rVV10 finite-difference Γ-point phonons with their ground state (8 atoms, 75 k-points): 30 s on 16 vCPUs (AMD EPYC).", "r²SCAN DFPT permittivity and Born charges with their ground state (8 atoms, 75 k-points, 75-point k-mesh for the density and further k-points of its own for the field's response): 21 s on 16 vCPUs (AMD EPYC).", "Together these used 14 vCPU-minutes."]}}